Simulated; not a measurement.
{"formula": "BiS2", "space_group": "C2/m", "property": "surface energy and band edges", "of": {"face": "(0 0 1)", "termination": "S, with S at 0.66 Å and Bi at 0.98 Å beneath it as cut"}, "method": {"name": "r²SCAN+rVV10 on a slab, with HSE06 for the band edges that are marked so", "program": "dft", "known_error": "In our tests on ten faces, ionisation energies were on average 0.4 eV off in HSE06 and 0.8 in r²SCAN, and up to 1.1 and 1.7 too low (MgO), and seven faces' affinities 0.3 and 0.4 eV off on average, and up to 0.9 and 1.2; the surface energy is untested."}, "notes": ["Layers, chains or molecules can stay where the learned potential left them, with forces under the limit, so the outer atoms' moves are unsure.", "The cut breaks only long contacts, 6.6 Bi–S (3.25 Å) per nm², for the two new faces together.", "The slab is bare and stoichiometric. A learned potential (PET-OMat) chose its cut and starting positions, from which r²SCAN+rVV10 relaxed it, with its middle held. A reconstruction may have been missed.", "The remaining notes are on the crystal's structure and ground state.", "A crystal with this formula and space group has been made, but this one began from another, predicted structure, and needn't have the same arrangement of atoms.", "Without spin–orbit coupling, the gap in r²SCAN+rVV10 of a compound of Pb, Bi or Po can be far wider than the real one, as it is in PbTe and Bi₂Te₃.", "With spin–orbit coupling a gap in r²SCAN+rVV10 is usually too narrow, so it needn't be nearer the real one than the gap without."], "caution": "The crystal's structure or ground state is in some doubt; see the notes after the results.", "structure": {"cell": {"a": 14.992, "b": 4.052, "c": 5.616, "beta": 110.62}, "sites": [["Bi", "4i", 0.1539, 0, 0.0991], ["S", "4i", 0.2122, 0, 0.7136], ["S", "4i", 0.4789, 0, 0.1613]], "relaxed_in": "r²SCAN+rVV10", "starting_structure": "a calculated one from the Alexandria database", "slab": {"atoms": 24, "thickness_A": 21.0, "surface_cell": {"a": 4.05, "b": 7.76, "gamma": 74.9}}}, "values": {"surface_energy_J_per_m2": 0.2, "ionisation_energy_eV": 5.92, "electron_affinity_eV": 4.59, "ionisation_energy_hse06_eV": 6.2, "electron_affinity_hse06_eV": 4.45, "gap_at_face_eV": 1.33, "tensile_surface_stress_averaged_over_directions_N_per_m": 0.1, "outer_atoms_move_out_from_slab_middle_A": {"S": 0.05}}, "ground_state": {"method": "r²SCAN+rVV10", "program": "dft", "energy_above_hull_meV_per_atom": 48, "magnetic_order": "none"}, "notes_on_the_results": {"notes": ["The values leave out spin–orbit coupling, which takes the crystal's gap from 1.33 to 1.08 eV, and can move both band edges.", "The remaining notes are on the crystal's structure and ground state.", "Another structure of this formula, one from the Materials Project in space group C2/m too but with its atoms arranged differently, lies 36 meV per atom below the crystal."]}, "run_times": {"this_property": ["The learned potential PET-OMat, first guess at the structure, which DFT may not use (6 atoms): 8 s on 4 vCPUs (AMD EPYC).", "The learned potential PET-OMat, screening and relaxations of candidate slabs, 3 runs (at most 128 atoms): from 45 s (1 face) to 4.7 min (15 faces) on 16 vCPUs, summing to 6.5 min.", "r²SCAN+rVV10 relaxation in a fixed cell, 6 runs (cell with vacuum): from 13 s (24 atoms, 16 k-points, 4 steps) to 30 s (48 atoms, 6 k-points, 6 steps) on 16 vCPUs (AMD EPYC), summing to 2.1 min.", "r²SCAN+rVV10 single point, 6 runs: from 8 s (6 atoms, 75 k-points) to 20 s (24 atoms, 6 k-points, cell with vacuum) on 4 vCPUs (AMD EPYC), summing to 71 s.", "r²SCAN+rVV10 single point, 6 runs (cell with vacuum): from 10 s (30 atoms, 4 k-points) to 17 s (48 atoms, 9 k-points) on 16 vCPUs (AMD EPYC), summing to 77 s.", "r²SCAN+rVV10 single point with band energies, 3 runs (cell with vacuum): from 26 s (24 atoms, 15 k-points, bands at 32 k-points) to 38 s (48 atoms, 9 k-points, bands at 17 k-points) on 16 vCPUs (AMD EPYC), summing to 95 s.", "r²SCAN+rVV10 single point with band energies, 2 runs (6 atoms, bands at 1 k-point): 6 s (48 k-points) and 7 s (135 k-points) on 4 vCPUs (AMD EPYC).", "HSE06 single point with band energies (6 atoms, 135 k-points, bands at 7 k-points): 18 s on 16 vCPUs (AMD EPYC).", "HSE06 single point, 3 runs (cell with vacuum): from 25 s (18 atoms, 9 k-points) to 48 s (30 atoms, 4 k-points) on 16 vCPUs (AMD EPYC), summing to 1.8 min.", "Together these used 3.7 vCPU-hours.", "These runs were for 3 cuts of its faces together."]}}